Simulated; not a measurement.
{"formula": "CsPBr3", "space_group": "P-1", "property": "Bader charges", "method": {"name": "r²SCAN+rVV10, with Bader's analysis of the density", "program": "our DFT code", "known_error": "In our tests on over 100 crystals, our DFT code's and VASP's mean charges of an element differed by 0.01 e in the median, and by about 0.3 e at most, in perchlorates, where our DFT code's match a calculation with all the electrons."}, "notes": ["Sites are numbered by element in the order of the structure's list, and are given only where an element's atoms differ by 0.05 e or more.", "A Bader charge is not an oxidation state: in a salt it's usually smaller, and in an alloy it also counts how the atoms share the space.", "Our own script averages the atoms' charges, and gives any maximum of the density on a bond between two like atoms of a non-metal or metalloid to those atoms.", "The remaining notes are on the crystal's structure and ground state.", "The gap of a halide in r²SCAN+rVV10 is typically 25 to 35% too narrow, by our tests."], "caution": "The crystal's structure or ground state is in some doubt; see the notes after the results.", "values": {"mean_charges_e": {"Cs": 0.84, "P": 0.6, "Br": -0.48}, "charges_of_unlike_sites_e": {"Br1": -0.36, "Br2": -0.32, "Br3": -0.76}, "mean_basin_volumes_Å3": {"Cs": 38.4, "P": 21.4, "Br": 38.2}}, "structure": {"cell": {"a": 6.193, "b": 6.975, "c": 8.699, "alpha": 68.42, "beta": 91.19, "gamma": 89.93}, "sites": [["Cs", "2i", 0.256, 0.1723, 0.1494], ["P", "2i", 0.1821, 0.5106, 0.4909], ["Br", "2i", 0.2283, 0.1635, 0.6096], ["Br", "2i", 0.2293, 0.6056, 0.7117], ["Br", "2i", 0.2519, 0.7235, 1.0515]], "relaxed_in": "r²SCAN+rVV10", "starting_structure": "a calculated one from the Alexandria database"}, "ground_state": {"method": "r²SCAN+rVV10", "program": "our DFT code", "energy_above_hull_meV_per_atom": 78, "magnetic_order": "none"}, "notes_on_the_results": {"notes": ["The remaining notes are on the crystal's structure and ground state.", "The crystal's relaxation moved far from the starting structure."]}, "run_times": {"this_property": ["Our DFT code, r²SCAN+rVV10 single point with Bader charges (10 atoms, 120 k-points): 17 s on 16 vCPUs (Intel Xeon)."]}}